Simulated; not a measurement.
{"formula": "Mn2GeO4", "space_group": "Pbam", "property": "altermagnetism and spin splitting", "method": {"name": "r²SCAN+U (U = 1.7 eV on Mn)", "program": "dft", "known_error": "Its classing of a given order agreed with a second analysis for all 137 antiferromagnets in our tests, so it is as sure as the calculated order and structure."}, "notes": ["The remaining notes are on the crystal's structure and ground state.", "The measured crystal that matches it was made under high pressure, and may be only metastable at normal pressure.", "A real form can lie above another if it is made at high pressure or temperature. DFT can also misrank two forms, as r²SCAN puts rutile above anatase, and hcp Co above bcc.", "In our tests on oxides of divalent Mn or Ni, the gap in r²SCAN with a U was mostly too narrow, by up to 1.8 eV.", "r²SCAN+U can choose the wrong magnetic order, or give one to a crystal that really has none."], "caution": "The crystal's structure or ground state is in some doubt; see the notes after the results.", "structure": {"cell": {"a": 5.251, "b": 9.352, "c": 2.943}, "sites": [["Mn", "4g", 0.0609, 0.3235, 0], ["Ge", "2b", 0, 0, 0.5], ["O", "4g", 0.2302, 0.0431, 0], ["O", "4h", 0.1303, 0.8139, 0.5]], "relaxed_in": "r²SCAN+U (U = 1.7 eV on Mn)", "starting_structure": "a measured one from the Crystallography Open Database"}, "values": {"is_altermagnet": false, "largest_spin_moment_within_a_sphere_μB": 4.19, "best_other_order_less_best_altermagnet_meV_per_magnetic_atom": -25}, "ground_state": {"method": "r²SCAN+U", "program": "dft", "energy_above_hull_meV_per_atom": 17, "magnetic_order": "antiferromagnetic"}, "notes_on_the_results": {"notes": ["In the calculated order, spins are opposed in all of the Mn–Mn pairs at 2.94 Å and in all at 2.96 Å. The real crystal's pattern can be another.", "It isn't an altermagnet, since a translation takes one spin's atoms to the other's, which makes the two spins' bands the same at every k-point. Of the orders that were searched, the best altermagnet lies 25 meV per Mn higher. That compares the best order of each sort on the structure and k-points of the search's rougher runs, and so leaves out what each gains by relaxing.", "The remaining notes are on the crystal's structure and ground state.", "The crystal lies 17 meV per atom above another structure of this formula, a measured one (COD 9000261) in space group Imma.", "In rougher runs, whose k-points may differ, another magnetic order has nearly the lowest one's energy, and a gap in r²SCAN+U that is about 0.7 eV wider."]}}